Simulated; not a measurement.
{"formula": "Ba2SiO4", "space_group": "Pnma", "property": "relaxed structure and ground state", "method": {"name": "optB88-vdW", "program": "VASP 6.6.1", "in_general": "The crystal is relaxed with density functional theory in VASP, a plane-wave PAW code, using optB88-vdW, a nonlocal van der Waals functional, with spin. DFT starts from a learned potential's guess (PET-MAD or PET-OMat) where that lies near the starting structure, and from the starting structure too where the guess goes far. A few collinear magnetic orders are tried wherever a moment survives, and the relaxation keeps the starting symmetry unless such an order lowers it. All this is at 0 K, for perfectly ordered crystals, without zero-point energy, spin–orbit coupling or a Hubbard U. VASP gives the energies, forces and stresses, and our own optimiser moves the atoms and the cell, with the stress corrected for the finite cutoff."}, "structure": {"cell": {"a": 7.526, "b": 5.81, "c": 10.262}, "sites": [["Ba", "4c", 0.0086, 0.25, 0.1945], ["Ba", "4c", 0.3395, 0.25, 0.9157], ["Si", "4c", 0.2723, 0.25, 0.5794], ["O", "4c", 0.1932, 0.25, 0.4281], ["O", "4c", 0.4904, 0.25, 0.5841], ["O", "8d", 0.1923, 0.0175, 0.6502]], "relaxed_in": "optB88-vdW", "starting_structure": "a calculated one from the Materials Project", "before_relaxation": {"space_group": "Pnma", "cell": {"a": 7.559, "b": 5.828, "c": 10.284}, "sites": [["Ba", "4c", 0.0081, 0.25, 0.1937], ["Ba", "4c", 0.3398, 0.25, 0.9149], ["Si", "4c", 0.2717, 0.25, 0.5801], ["O", "4c", 0.1927, 0.25, 0.4303], ["O", "4c", 0.4873, 0.25, 0.5839], ["O", "8d", 0.1935, 0.0198, 0.6509]]}}, "values": {"volume_Å3_per_atom": 16.03, "density_g_per_cm3": 5.43, "formation_energy_eV_per_atom": -3.26, "band_gap_eV": 4.95, "least_direct_gap_eV": 4.95, "magnetic_order": "none"}, "notes_on_the_results": {"notes": ["Relaxed Ba₂SiO₄: space group Pnma, 28 atoms in the primitive cell, 16.03 Å³ per atom, 5.43 g/cm³", "Neighbours: Ba1 has 9 O at 2.69 to 3.12 Å. Ba2 has 10 O at 2.63 to 3.24 Å [1 more O at 3.59 Å]. Si has 4 O (1 at 1.64, 2 at 1.65 and 1 at 1.66 Å) [SiO₄ tetrahedron, angles 106 to 113°]. O1 has 1 Si at 1.66 Å and 5 Ba at 2.69 to 3.11 Å. O2 has 1 Si at 1.64 Å and 4 Ba (1 at 2.63, 1 at 2.86 and 2 at 3.12 Å). O3 has 1 Si at 1.65 Å and 5 Ba at 2.69 to 3.24 Å. The shortest Ba–Si distance is 3.26 Å and Ba–Ba 3.79 Å.", "Formation energy: −3.260 eV per atom, from bcc Ba (space group Im-3m), Si (space group Fd-3m) and O₂ molecules.", "Magnetism: no moments survive from a start with parallel spins.", "Band gap (optB88-vdW): 4.95 eV, direct, at Γ."]}, "run_times": {"this_calculation": ["VASP, optB88-vdW single point, 2 runs (28 atoms): 2.1 min (48 k-points) and 2.7 min (12 k-points, spin-polarised, light settings) on 32 vCPUs.", "The learned potential PET-OMat, finite-difference Hessian to precondition DFT's relaxation (28 atoms): 13 s on 4 vCPUs (Intel Xeon).", "VASP, optB88-vdW relaxation (28 atoms, 12 k-points, 3 steps): 5.8 min on 32 vCPUs (AMD EPYC).", "VASP, optB88-vdW single point with band energies (28 atoms, 24 k-points, bands at 71 k-points): 5.5 min on 32 vCPUs (Intel Xeon).", "Together these used 8.6 vCPU-hours."]}}